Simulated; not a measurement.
{"formula": "GeSe", "space_group": "R-3m", "property": "lattice thermal conductivity", "of": {"temperature_K": 600}, "method": {"name": "the phonons' Boltzmann equation with three-phonon, four-phonon and isotope scattering, and wave-like tunnelling between branches, on forces from r²SCAN+rVV10", "program": "The DFT code, phono3py 4.13 and FourPhonon 1.3, with our own scripts for the force constants", "known_error": "In our test of r²SCAN+rVV10 near 300 K on 14 crystals of layers or chains, and none of molecules, it was typically a factor of 1.4 from the measured value, and mostly too high."}, "notes": ["The conductivity is a mean over directions, for the perfect lattice as it is at 0 K, whether or not that survives to this temperature.", "The force constants were fitted to the forces in 108 randomly displaced supercells, without the long-range forces of Born charges, for which the crystal's gap in r²SCAN+rVV10 is too narrow.", "Across weak bonds the value is the least sure: in three layered crystals, other random supercells moved it by 11 to 24%, and the ratio of the best direction to the worst by up to 37%.", "The strongest bonds set the cubic forces' share, which says little of a loosely held atom.", "The carriers' medians are weighted by the heat that each mode carries, and that of the free path needn't be the product of the other two. These medians follow whichever modes still carry the heat, so more scattering can raise them.", "The carriers' speed along a direction is only its part that way, and the figures that name no direction are of the mean.", "Branches are counted from the lowest at each wavevector.", "The phonons' mesh has 3,969 wavevectors, and a listed mode's share of the heat is that of all its equivalent wavevectors together. The modes nearest Γ also stand for the longer waves that the mesh misses, so their shares, and those of the lowest frequencies, depend on the mesh.", "Tunnelling between branches is in the conductivity, and is left out of the shares of the heat and of the medians.", "Wavevectors q are in the reciprocal axes of the conventional cell."], "caution": "Some of these results are doubtful; see the notes after them.", "values": {"conductivity_W_per_m_K": 2.6, "conductivity_by_axis_W_per_m_K": {"a": 3.7, "b": 3.7, "c": 0.55}, "isotopically_pure_conductivity_W_per_m_K": 2.6, "conductivity_in_100_nm_grains_W_per_m_K": 2.1, "conductivity_by_axis_within_one_100_nm_grain_W_per_m_K": {"a": 3.0, "b": 3.0, "c": 0.35}, "frequency_below_which_heat_is_carried_in_100_nm_grains_cm-1": {"50%": 57, "90%": 108}, "percent_of_heat_by_the_lowest_three_branches_in_100_nm_grains": 79, "lattice_thermal_diffusivity_mm2_per_s": 1.5, "isochoric_heat_capacity_MJ_per_m3_K": 1.73, "heat_carriers": {"median_free_path_nm": 14, "median_speed_km_per_s": 2.0, "median_lifetime_ps": 5.9, "percent_of_heat_capacity_that_carries_half_the_heat": 2.9}, "heat_carriers_along_the_best_direction": {"median_speed_km_per_s": 1.7, "median_lifetime_ps": 5.2, "percent_of_heat_capacity_that_carries_half_the_heat": 2.1}, "heat_carriers_along_the_worst_direction": {"median_speed_km_per_s": 1.3, "median_lifetime_ps": 31, "percent_of_heat_capacity_that_carries_half_the_heat": 0.08}, "frequency_below_which_heat_is_carried_cm-1": {"50%": 49, "90%": 104}, "percent_of_heat_by_frequency_cm-1": {"0 to 20": 11, "20 to 40": 29, "40 to 60": 21, "60 to 80": 14, "80 to 100": 14, "100 to 120": 6, "120 to 140": 0, "140 to 160": 1, "over 160": 5}, "percent_of_heat_by_branch": {"1": 32, "2": 25, "3": 25, "4": 4, "5": 4, "6": 4, "7 to 12": 6}, "modes_that_carry_the_most_heat": [{"branch": 3, "at": "q = (1/21, 0, 0)", "equivalent_wavevectors": 6, "frequency_cm-1": 21, "speed_km_per_s": 4.4, "lifetime_ps": 23, "percent_of_heat": 2.2}, {"branch": 3, "at": "q = (0, 1/21, 1/3)", "equivalent_wavevectors": 6, "frequency_cm-1": 21, "speed_km_per_s": 4.0, "lifetime_ps": 28, "percent_of_heat": 2.0}, {"branch": 2, "at": "q = (1/21, 0, 0)", "equivalent_wavevectors": 6, "frequency_cm-1": 13, "speed_km_per_s": 2.8, "lifetime_ps": 51, "percent_of_heat": 1.9}, {"branch": 3, "at": "q = (1/21, 1/21, 1/3)", "equivalent_wavevectors": 12, "frequency_cm-1": 37, "speed_km_per_s": 4.0, "lifetime_ps": 13, "percent_of_heat": 1.4}, {"branch": 2, "at": "q = (1/21, 0, 1/3)", "equivalent_wavevectors": 6, "frequency_cm-1": 13, "speed_km_per_s": 2.4, "lifetime_ps": 57, "percent_of_heat": 1.4}, {"branch": 3, "at": "q = (1/21, 0, 1/3)", "equivalent_wavevectors": 6, "frequency_cm-1": 24, "speed_km_per_s": 4.1, "lifetime_ps": 18, "percent_of_heat": 1.3}, {"branch": 3, "at": "q = (0, 0, 1/3)", "equivalent_wavevectors": 2, "frequency_cm-1": 11, "speed_km_per_s": 2.2, "lifetime_ps": 130, "percent_of_heat": 1.2}, {"branch": 1, "at": "q = (1/21, 0, 1/3)", "equivalent_wavevectors": 6, "frequency_cm-1": 11, "speed_km_per_s": 1.7, "lifetime_ps": 72, "percent_of_heat": 0.9}], "heat_capacity_weighted_anharmonic_linewidth_percent_of_frequency": 3.7, "cubic_forces_at_classical_thermal_displacements_percent_of_harmonic": 28, "four_phonon_percent_of_heat_carrying_phonons_scattering": 12, "tunnelling_percent_of_conductivity": 5}, "structure": {"cell": {"a": 3.757, "c": 23.292}, "sites": [["Ge", "6c", 0, 0, 0.1252], ["Se", "6c", 0, 0, 0.4012]], "relaxed_in": "r²SCAN+rVV10", "starting_structure": "a calculated one from the Alexandria database"}, "ground_state": {"method": "r²SCAN+rVV10", "program": "dft", "energy_above_hull_meV_per_atom": 0, "magnetic_order": "none"}, "notes_on_the_results": {"notes": ["The conductivity would be 16% higher without four-phonon scattering, and 5% lower in the relaxation-time approximation.", "Our own correction for the longest sound waves, which phono3py's mesh samples poorly, gives 6% of the conductivity.", "The grains' walls are taken to scatter every phonon. The conductivity in grains includes 0.12 W/(m K) of tunnelling, which was calculated again with the walls' scattering added to the modes' widths. The values by axis within one grain include tunnelling.", "Tunnelling isn't calculated again for the mean values without four-phonon scattering and with one isotope of each element, but is held at 0.12 W/(m K).", "By the fitted force constants, the lowest optical mode at Γ is 69 cm⁻¹, moving the atoms mostly perpendicular to c, with 59% of its kinetic energy on Ge and 41% on Se; and the lowest mode of the waves that double the cell, at q = (0, 0, 3/2), is 19 cm⁻¹, moving the atoms mostly perpendicular to c, with 50% of its kinetic energy on Ge and 50% on Se. Under 40 cm⁻¹ the fit can be off by tens of cm⁻¹, and can hide a weak instability. A mode can be low because its atoms are heavy, so these shares needn't show which atom is held most loosely.", "A separate calculation of its harmonic spectrum, by frozen waves, found no imaginary mode at its own wavevectors.", "The remaining notes are on the crystal's structure and ground state.", "In r²SCAN+rVV10, a gap as narrow as this crystal's is often half the real one, or less."]}, "run_times": {"this_property": ["Drawing of randomly displaced supercells: 1 s on 4 vCPUs (AMD EPYC).", "r²SCAN+rVV10 single point, 112 runs: from 10 s (16 atoms, 48 k-points) to 54 s (32 atoms, 72 k-points) on 16 vCPUs, summing to 40 min.", "phono3py and FourPhonon, phonon Boltzmann transport with three-phonon scattering and randomly sampled four-phonon processes, after a fit of force constants to given forces (4 atoms, 3,969 three-phonon q-points): 4.7 min on 16 vCPUs (AMD EPYC).", "Together these used 12 vCPU-hours."]}}